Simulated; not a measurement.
{"formula": "Ti2Nb", "space_group": "Pmmn", "property": "plasma frequency and Fermi velocity", "method": {"name": "r²SCAN", "program": "The DFT code and BoltzTraP2 26.3.1", "known_error": "In our tests on 28 metals, its plasma frequencies missed the measured ones by 13% in the median and were mostly too high, most of all in the magnets Fe and FeSn, at 1.7 and 2.6 times the measured."}, "notes": ["BoltzTraP2 interpolated the bands from 11687 irreducible k-points. The sums over the Fermi surface are at 300 K, without spin–orbit coupling. The plasma frequency is Drude's, unscreened. All electrons are taken to have one mean free path λ, which isn't calculated. Correlations that make electrons heavier are left out.", "These are the figures of the magnetic order that is given, and can change much with that order."], "caution": "The crystal's structure or ground state is in some doubt; see the notes after the results.", "values": {"plasma_frequency_eV": 2.76, "rms_fermi_velocity_1e5_m_per_s": 2.45, "resistivity_times_mean_free_path_1e-16_ohm_m2": 17.5, "lowest_plasma_frequency_eV": 2.61, "highest_plasma_frequency_eV": 2.89, "resistivity_times_mean_free_path_along_best_axis_1e-16_ohm_m2": 16.3, "resistivity_times_mean_free_path_along_worst_axis_1e-16_ohm_m2": 18.7}, "structure": {"origin_choice": 2, "cell": {"a": 4.691, "b": 8.348, "c": 5.384}, "sites": [["Ti", "2a", 0.25, 0.25, 0.1128], ["Ti", "2b", 0.25, 0.75, 0.6215], ["Ti", "4e", 0.25, 0.085, 0.5969], ["Nb", "4e", 0.25, 0.5813, 0.1309]], "relaxed_in": "r²SCAN", "starting_structure": "a calculated one from the Open Quantum Materials Database"}, "ground_state": {"method": "r²SCAN", "program": "dft", "energy_above_hull_meV_per_atom": 83, "magnetic_order": "antiferromagnetic", "kind_of_order_is_decided_in_this_method": false}, "notes_on_the_results": {"notes": ["The plasma frequency is 2.89 eV along b, 2.77 along a and 2.61 along c, with a root mean square of 2.76. On their own k-mesh, these sums have 0.85 states per eV and atom at the Fermi level.", "The resistivity times λ is 16.3 × 10⁻¹⁶ Ω m² along b, 17.7 along a and 18.7 along c, with a harmonic mean of 17.5.", "The remaining notes are on the crystal's structure and ground state.", "Another structure of this formula, one from OQMD in space group P2_1/m, lies 22 meV per atom below the crystal.", "The magnetic order is undecided, since the lowest states are too close to rank with confidence. DFT often gives a metal weak moments that the real one lacks, so this one's may not be real."]}, "run_times": {"this_property": ["r²SCAN single point with band energies, 64 runs (24 atoms, 216 k-points, spin-polarised): from 1.7 min to 5.7 min (both of those: bands at 318 k-points) on 16 vCPUs, summing to 4.0 h.", "BoltzTraP2, band interpolation and Boltzmann transport, 5 runs (24 atoms): from 5 s (44 bands, 104 irreducible k-points) to 34 s (48 bands, 1,554 irreducible k-points) on 4 vCPUs (AMD EPYC), summing to 62 s.", "BoltzTraP2, band interpolation and Boltzmann transport, 2 runs (24 atoms): 98 s (44 bands, 4,140 irreducible k-points) and 10 min (46 bands, 11,687 irreducible k-points) on 32 vCPUs (AMD EPYC).", "Together these used 70 vCPU-hours."]}}